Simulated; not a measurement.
{"material": "amorphous Ge₃₇Sb₂₂Te₄₁", "family": "selector and phase-change alloys", "design": {"base": "Te", "second": "Ge", "second_percent": 37, "third": "Sb", "third_percent": 22, "fourth": null, "fourth_percent": 0}, "nominal_atomic_percent": {"Ge": 37.0, "Sb": 22.0, "Te": 41.0}, "method": "One cell of this glass, which learned potentials quenched from the melt and DFT then relaxed. One cell's values scatter about the glass's. The melts were cooled under a load, which was chosen to bring six trial glasses near their measured densities. So fast a quench leaves more disorder than a real glass has, and the composition may really crystallise or unmix. VASP then calculated the cells in r²SCAN+rVV10 at one k-point, without spin. A cell counts as relaxed if no force is over 0.15 eV/Å. A learned potential proposes how the ions follow a strain or a field, and directions in which it slides are pinned. That can leave one cell's modulus a fifth too high. The moduli are Voigt's averages, an upper bound. Neighbours are counted within 0.4 Å of the sum of their covalent radii but not across four-membered rings, and their means are over the atoms. The mean bond length averages each kind of bond's median. The formation energy is from the elements' crystals and molecules, whose runs had their own cutoff and k-meshes, with no correction. The electrons' responses are plain r²SCAN's. The spectrum is of independent electrons on a finer mesh, with the empty bands raised by HSE06's shift. Tauc's line is fitted where α is 100,000 to 400,000 per cm. The index is at 1550 nm, from that spectrum alone. The index leaves out the defects' absorption, below the Tauc gap or under 0.25 eV in r²SCAN. A nearly gapless cell's index can be a fifth from the others'.", "check_against_measurements": {"summary": "Against measurements on chalcogenide films and glasses, this method's mean error, and its root-mean-square error in a change, were: density 3% low and 4% (32 cases, and 1 with no value); Young's modulus 14% low and 20% (32 cases); index 7% high and 11% (18 cases); dielectric constant κ 4% high and 24% (8 cases, and 2 with no value); Tauc gap 22% low and 29% (27 cases). Over amorphous materials of all sorts, they were 1% high and 2% for 50 bond lengths, and 1% high and 13% for 53 coordination numbers. Between like materials the Tauc gap did no better than predicting no change. There were too few cases to judge dielectric constant κ. No formation energy or thermal conductivity was compared.", "properties": {"density": {"bar": "met", "least_change_taken_as_resolved": "10%"}, "Young's modulus": {"bar": "missed, with an error in a change of 20%, against a bar of 13% and 44% for predicting no change", "least_change_taken_as_resolved": "22%"}, "refractive index": {"bar": "missed, with an error in a change of 11%, against a bar of 3.5% and 22% for predicting no change", "least_change_taken_as_resolved": "13%"}, "mean bond length": {"bar": "missed, with an error in a change of 2.7% among films, against a bar of 2% and 22% for predicting no change", "least_change_taken_as_resolved": "4%"}, "mean coordination number": {"bar": "missed, with an error in a change of 13% (15% among films), against a bar of 10% and 69% for predicting no change", "least_change_taken_as_resolved": "17%"}}, "failed": {"Tauc gap, between like materials": "an error in a change of 29%, against a bar of 9% and 24% for predicting no change"}}, "atoms_in_the_cell": {"Ge": 37, "Sb": 22, "Te": 41}, "density_g_per_cm3": 5.74, "youngs_modulus_gpa": 30.618, "mean_coordination": 3.06, "mean_bond_length_angstrom": 2.72, "formation_energy_ev_per_atom": 0.073, "refractive_index": 5.155, "tauc_gap_ev": 0.312, "bulk_modulus_gpa": 20.909, "shear_modulus_gpa": 12.189, "hse06_gap_between_levels_at_gamma_ev": 0.365, "failures": ["It gave no response to a field. Its gap in r²SCAN is under 0.25 eV, which is too narrow for a finite field."], "structure_from_the_learned_potential": {"cubic_cell_side_angstrom": 14.49, "positions_angstrom": {"Ge": [[12.472, 0.819, 9.542], [8.332, 6.959, 1.758], [3.374, 5.794, 12.695], [2.703, 9.611, 10.107], [6.405, 1.601, 2.151], [4.716, 2.626, 11.188], [13.309, 11.391, 9.757], [10.518, 5.472, 9.954], [0.462, 7.366, 5.085], [4.245, 12.222, 12.389], [8.695, 12.855, 11.948], [3.416, 6.106, 2.457], [7.666, 12.734, 0.801], [14.09, 9.537, 8.283], [8.192, 14.409, 5.568], [4.89, 8.563, 10.403], [10.762, 8.028, 4.223], [3.839, 3.447, 13.69], [9.483, 13.558, 2.245], [3.819, 6.331, 10.314], [1.992, 8.852, 7.802], [1.479, 9.434, 12.217], [1.846, 7.699, 1.327], [7.725, 10.343, 14.399], [0.982, 3.967, 11.068], [13.285, 0.211, 4.927], [14.29, 7.326, 2.619], [2.827, 9.961, 1.505], [5.382, 14.271, 8.256], [11.33, 5.203, 1.136], [4.853, 9.307, 4.97], [7.382, 8.804, 4.861], [2.637, 10.92, 13.757], [7.526, 6.751, 7.835], [1.499, 7.249, 13.39], [9.279, 13.117, 9.502], [4.109, 6.871, 4.802]], "Sb": [[13.958, 3.81, 6.753], [12.594, 11.325, 2.761], [12.225, 12.807, 6.6], [1.391, 11.802, 2.864], [1.505, 0.23, 12.1], [8.823, 9.415, 2.696], [12.064, 8.224, 11.767], [7.32, 5.813, 12.108], [10.274, 0.581, 7.983], [3.44, 4.952, 6.566], [5.322, 7.646, 13.194], [2.705, 3.569, 1.846], [14.306, 13.603, 8.57], [13.588, 10.6, 12.309], [3.949, 13.591, 5.476], [2.504, 0.023, 3.109], [11.929, 2.826, 12.693], [5.343, 13.59, 1.796], [8.865, 1.447, 3.312], [5.835, 6.194, 1.19], [11.683, 13.225, 0.754], [8.3, 2.602, 8.805]], "Te": [[8.607, 7.555, 10.325], [6.496, 3.529, 0.134], [10.754, 10.975, 9.2], [6.49, 0.723, 10.504], [7.256, 12.267, 8.085], [12.69, 6.276, 6.018], [12.581, 7.523, 9.091], [2.743, 11.011, 5.501], [9.359, 3.385, 11.48], [6.498, 1.741, 6.552], [10.647, 2.676, 0.743], [6.41, 12.668, 4.322], [6.602, 11.158, 11.88], [8.203, 0.243, 13.668], [13.524, 0.399, 2.343], [1.253, 0.862, 5.624], [4.13, 0.203, 13.301], [13.326, 10.233, 5.878], [4.668, 2.727, 3.778], [12.048, 0.07, 12.019], [9.759, 4.741, 7.467], [2.526, 1.918, 9.798], [5.258, 9.53, 2.211], [10.07, 11.923, 4.259], [5.475, 8.736, 7.876], [10.126, 11.079, 13.314], [13.096, 3.402, 9.7], [13.665, 6.161, 12.887], [6.654, 6.22, 4.806], [12.395, 8.785, 1.418], [5.616, 4.62, 9.488], [1.304, 4.736, 4.592], [9.254, 8.631, 6.641], [0.661, 2.572, 13.449], [13.859, 4.806, 2.002], [3.088, 12.239, 10.039], [9.446, 6.782, 13.885], [1.753, 6.19, 8.543], [11.888, 2.377, 5.503], [9.842, 5.502, 3.388], [0.866, 12.678, 0.0]]}}, "structure_relaxed_by_dft": {"cubic_cell_side_angstrom": 14.527, "positions_angstrom": {"Ge": [[12.421, 0.869, 9.623], [8.312, 6.867, 1.812], [3.496, 5.899, 12.674], [2.547, 9.684, 10.07], [6.419, 1.604, 2.235], [4.729, 2.788, 11.135], [13.298, 11.43, 9.865], [10.545, 5.608, 9.961], [0.619, 7.284, 5.013], [4.269, 12.22, 12.358], [8.761, 12.931, 11.972], [3.482, 6.061, 2.385], [7.707, 12.699, 0.856], [14.182, 9.635, 8.33], [8.149, 14.479, 5.618], [4.697, 8.603, 10.363], [10.792, 7.956, 4.237], [3.917, 3.528, 13.644], [9.519, 13.531, 2.34], [3.798, 6.32, 10.247], [1.989, 8.837, 7.722], [1.39, 9.432, 12.217], [1.898, 7.646, 1.252], [7.721, 10.342, 14.381], [1.026, 3.985, 11.082], [13.36, 0.201, 4.934], [14.412, 7.244, 2.589], [2.827, 9.93, 1.449], [5.331, 14.446, 8.412], [11.416, 5.271, 1.119], [4.862, 9.254, 4.976], [7.423, 8.674, 4.853], [2.638, 10.921, 13.733], [7.515, 6.79, 7.907], [1.516, 7.228, 13.371], [9.299, 13.212, 9.507], [4.118, 6.826, 4.787]], "Sb": [[13.982, 3.775, 6.705], [12.681, 11.264, 2.797], [12.217, 12.897, 6.631], [1.377, 11.769, 2.816], [1.487, 0.22, 12.118], [8.833, 9.35, 2.688], [12.074, 8.129, 11.766], [7.333, 6.003, 12.222], [10.242, 0.698, 8.015], [3.456, 4.937, 6.644], [5.26, 7.956, 13.036], [2.641, 3.545, 1.709], [14.249, 13.677, 8.674], [13.518, 10.545, 12.423], [3.987, 13.523, 5.629], [2.588, 14.476, 3.25], [11.969, 2.883, 12.777], [5.388, 13.628, 1.839], [8.866, 1.407, 3.396], [5.813, 6.204, 1.052], [11.733, 13.239, 0.819], [8.271, 2.66, 8.867]], "Te": [[8.606, 7.684, 10.319], [6.537, 3.548, 0.161], [10.746, 11.02, 9.204], [6.531, 0.848, 10.658], [7.121, 12.388, 8.275], [12.791, 6.313, 5.949], [12.717, 7.568, 9.091], [2.706, 10.924, 5.516], [9.405, 3.545, 11.5], [6.448, 1.787, 6.575], [10.681, 2.714, 0.741], [6.407, 12.672, 4.368], [6.659, 11.198, 11.845], [8.246, 0.2, 13.775], [13.557, 0.407, 2.329], [1.262, 0.878, 5.726], [4.125, 0.135, 13.314], [13.348, 10.393, 5.927], [4.579, 2.668, 3.797], [12.035, 0.112, 12.11], [9.761, 4.794, 7.503], [2.524, 1.933, 9.818], [5.253, 9.488, 2.214], [10.137, 11.833, 4.307], [5.628, 8.995, 7.965], [10.111, 11.082, 13.308], [13.179, 3.417, 9.705], [13.688, 6.116, 12.947], [6.659, 6.114, 4.869], [12.505, 8.727, 1.415], [5.688, 4.728, 9.376], [1.398, 4.627, 4.622], [9.297, 8.605, 6.627], [0.682, 2.573, 13.486], [13.955, 4.697, 1.996], [3.053, 12.279, 10.02], [9.507, 6.859, 13.996], [1.691, 6.131, 8.554], [11.94, 2.413, 5.354], [9.898, 5.431, 3.438], [0.915, 12.766, 0.02]]}}, "run_times": ["melt and quench on a learned NEP in LAMMPS, and an anneal on PET-MAD-S 1.6, 6 runs (100 atoms): 711 to 1,038 s each on 4 vCPUs (AMD EPYC, Intel Xeon).", "r²SCAN+rVV10 relaxation in VASP, 6 runs (100 atoms): 611 to 2,113 s each on 16 vCPUs (AMD EPYC).", "r²SCAN response to a field in VASP, 2 runs (100 atoms): 2,716 to 3,022 s each on 16 vCPUs (AMD EPYC, Intel Xeon).", "r²SCAN+rVV10 force constants in VASP (100 atoms): 469 s on 16 vCPUs (AMD EPYC).", "r²SCAN+rVV10 elastic constants in VASP, 6 runs (100 atoms): 765 to 2,398 s each on 16 vCPUs (AMD EPYC, Intel Xeon).", "HSE06 levels in VASP, 4 runs (100 atoms): 157 to 209 s each on 16 vCPUs (AMD EPYC, Intel Xeon).", "r²SCAN optical spectrum in VASP, 4 runs (100 atoms): 608 to 692 s each on 16 vCPUs (AMD EPYC).", "r²SCAN response to a field in VASP, with no result, 2 runs: 73 to 99 s each on 16 vCPUs (AMD EPYC, Intel Xeon)."]}